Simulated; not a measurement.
{"formula": "La3CrN5", "space_group": "I4/mcm", "property": "infrared spectrum", "method": {"name": "r²SCAN, from the harmonic vibrations at Γ and the Born charges", "program": "dft", "known_error": "In our tests of r²SCAN on 200 measured infrared and Raman lines of 41 crystals, half of the frequencies were within 1.6% and nine in ten within 7%, soft ones worst, but no intensity was compared with a measurement."}, "notes": ["By symmetry, the optical modes are 3A1g + 2B1g + 4B2g + 6Eg, seen in Raman spectra alone; 5A2u + 8Eu, seen in infrared spectra alone; and 2A1u + 3A2g + 3B1u + B2u, seen in neither.", "Only a few kinds of bond are examined in naming a mode's motion, so it may also stretch others.", "The lines are at their harmonic, transverse frequencies, and a negative one is imaginary. Stability away from Γ wasn't calculated. Intensities are areas, averaged over directions and for a mole of the formula as it's written. A relative one has the largest as 100, and is null where symmetry forbids the line. Brackets give the direction of the field that is absorbed. Only the main shares of the kinetic energy are given."], "caution": "Some of these results are doubtful; see the notes after them.", "structure": {"cell": {"a": 6.866, "c": 11.27}, "sites": [["La", "4a", 0, 0, 0.25], ["La", "8h", 0.1749, 0.6749, 0], ["Cr", "4b", 0, 0.5, 0.25], ["N", "4c", 0, 0, 0], ["N", "16l", 0.1412, 0.6412, 0.3428]], "relaxed_in": "r²SCAN", "starting_structure": "a calculated one from the Alexandria database"}, "values": {"infrared_active_lines": 13, "strongest_line_cm-1": null, "as_calculated_for_the_unstable_structure": {"strongest_line_cm-1": 786, "its_intensity_km_per_mol": 4218, "total_intensity_km_per_mol": 16623, "highest_polar_longitudinal_frequency_cm-1": 872, "lines": [{"frequency_cm-1": -61, "symmetry": "A2u (∥ c)", "relative_intensity": 28, "raman_active": false, "kinetic_energy": "La 53%, N 45%", "motion": "stretches La–N"}, {"frequency_cm-1": 65, "symmetry": "A2g", "relative_intensity": null, "raman_active": false, "kinetic_energy": "La 96%"}, {"frequency_cm-1": 73, "symmetry": "Eg", "relative_intensity": null, "raman_active": true, "kinetic_energy": "La 98%"}, {"frequency_cm-1": 86, "symmetry": "B1g", "relative_intensity": null, "raman_active": true, "kinetic_energy": "La 100%"}, {"frequency_cm-1": 96, "symmetry": "Eu (⊥ c)", "relative_intensity": 6, "raman_active": false, "kinetic_energy": "La 87%"}, {"frequency_cm-1": 123, "symmetry": "B1u", "relative_intensity": null, "raman_active": false, "kinetic_energy": "La 100%"}, {"frequency_cm-1": 125, "symmetry": "Eg", "relative_intensity": null, "raman_active": true, "kinetic_energy": "La 82%"}, {"frequency_cm-1": 138, "symmetry": "Eu (⊥ c)", "relative_intensity": 49, "raman_active": false, "kinetic_energy": "La 47%, N 35%, Cr 18%"}, {"frequency_cm-1": 138, "symmetry": "A1g", "relative_intensity": null, "raman_active": true, "kinetic_energy": "La 100%"}, {"frequency_cm-1": 145, "symmetry": "A2g", "relative_intensity": null, "raman_active": false, "kinetic_energy": "N 56%, La 44%", "motion": "turns CrN₄ groups"}, {"frequency_cm-1": 153, "symmetry": "Eu (⊥ c)", "relative_intensity": 12, "raman_active": false, "kinetic_energy": "La 73%, N 25%"}, {"frequency_cm-1": 164, "symmetry": "Eg", "relative_intensity": null, "raman_active": true, "kinetic_energy": "N 59%, Cr 24%, La 18%", "motion": "shifts CrN₄ groups"}, {"frequency_cm-1": 171, "symmetry": "B2g", "relative_intensity": null, "raman_active": true, "kinetic_energy": "La 79%"}, {"frequency_cm-1": 177, "symmetry": "B2u", "relative_intensity": null, "raman_active": false, "kinetic_energy": "N 100%", "motion": "turns CrN₄ groups"}, {"frequency_cm-1": 187, "symmetry": "Eu (⊥ c)", "relative_intensity": 4, "raman_active": false, "kinetic_energy": "N 81%", "motion": "turns CrN₄ groups"}, {"frequency_cm-1": 198, "symmetry": "A2u (∥ c)", "relative_intensity": 44, "raman_active": false, "kinetic_energy": "La 56%, N 43%"}, {"frequency_cm-1": 216, "symmetry": "A1u", "relative_intensity": null, "raman_active": false, "kinetic_energy": "N 100%", "motion": "stretches La–N"}, {"frequency_cm-1": 227, "symmetry": "A2u (∥ c)", "relative_intensity": 4, "raman_active": false, "kinetic_energy": "N 58%, Cr 30%", "motion": "shifts CrN₄ groups"}, {"frequency_cm-1": 238, "symmetry": "A2g", "relative_intensity": null, "raman_active": false, "kinetic_energy": "La 61%, N 39%"}, {"frequency_cm-1": 261, "symmetry": "Eg", "relative_intensity": null, "raman_active": true, "kinetic_energy": "N 86%", "motion": "turns CrN₄ groups"}, {"frequency_cm-1": 263, "symmetry": "B2g", "relative_intensity": null, "raman_active": true, "kinetic_energy": "N 42%, Cr 37%, La 21%", "motion": "shifts CrN₄ groups"}, {"frequency_cm-1": 303, "symmetry": "Eu (⊥ c)", "relative_intensity": 60, "raman_active": false, "kinetic_energy": "N 98%", "motion": "stretches La–N"}, {"frequency_cm-1": 356, "symmetry": "B1g", "relative_intensity": null, "raman_active": true, "kinetic_energy": "N 100%", "motion": "bends CrN₄ groups"}, {"frequency_cm-1": 366, "symmetry": "Eu (⊥ c)", "relative_intensity": 3, "raman_active": false, "kinetic_energy": "N 82%, Cr 18%", "motion": "stretches La–N"}, {"frequency_cm-1": 394, "symmetry": "B1u", "relative_intensity": null, "raman_active": false, "kinetic_energy": "N 100%", "motion": "bends CrN₄ groups"}, {"frequency_cm-1": 423, "symmetry": "Eg", "relative_intensity": null, "raman_active": true, "kinetic_energy": "N 79%, Cr 19%", "motion": "bends CrN₄ groups"}, {"frequency_cm-1": 454, "symmetry": "A1u", "relative_intensity": null, "raman_active": false, "kinetic_energy": "N 100%", "motion": "bends CrN₄ groups"}, {"frequency_cm-1": 454, "symmetry": "A2u (∥ c)", "relative_intensity": 0, "raman_active": false, "kinetic_energy": "N 71%, Cr 28%", "motion": "bends CrN₄ groups"}, {"frequency_cm-1": 482, "symmetry": "A1g", "relative_intensity": null, "raman_active": true, "kinetic_energy": "N 100%", "motion": "bends CrN₄ groups"}, {"frequency_cm-1": 499, "symmetry": "Eu (⊥ c)", "relative_intensity": 1, "raman_active": false, "kinetic_energy": "N 81%, Cr 19%", "motion": "bends CrN₄ groups"}, {"frequency_cm-1": 507, "symmetry": "B2g", "relative_intensity": null, "raman_active": true, "kinetic_energy": "N 80%, Cr 20%", "motion": "bends CrN₄ groups"}, {"frequency_cm-1": 773, "symmetry": "Eg", "relative_intensity": null, "raman_active": true, "kinetic_energy": "N 68%, Cr 32%", "motion": "stretches Cr–N antisymmetrically"}, {"frequency_cm-1": 775, "symmetry": "A2u (∥ c)", "relative_intensity": 82, "raman_active": false, "kinetic_energy": "N 70%, Cr 30%", "motion": "stretches Cr–N antisymmetrically"}, {"frequency_cm-1": 786, "symmetry": "Eu (⊥ c)", "relative_intensity": 100, "raman_active": false, "kinetic_energy": "N 74%, Cr 26%", "motion": "stretches Cr–N antisymmetrically"}, {"frequency_cm-1": 791, "symmetry": "B2g", "relative_intensity": null, "raman_active": true, "kinetic_energy": "N 71%, Cr 29%", "motion": "stretches Cr–N antisymmetrically"}, {"frequency_cm-1": 888, "symmetry": "B1u", "relative_intensity": null, "raman_active": false, "kinetic_energy": "N 100%", "motion": "stretches Cr–N symmetrically"}, {"frequency_cm-1": 890, "symmetry": "A1g", "relative_intensity": null, "raman_active": true, "kinetic_energy": "N 100%", "motion": "stretches Cr–N symmetrically"}]}}, "ground_state": {"method": "r²SCAN", "program": "dft", "energy_above_hull_meV_per_atom": 0, "magnetic_order": "none"}, "notes_on_the_results": {"notes": ["The second strongest line, at 775 cm⁻¹, is 82% as strong as the strongest, so a small error could make them change places. No line or strength counts as a value, since the structure is unstable.", "The Born charges, as means over directions and each element's atoms, are 4.44 for La, 3.60 for Cr and −3.38 for N. A line's dipole needn't follow from the mean Born charges, since their principal values run from 2.97 to 4.85 for Cr and from −5.40 to −1.83 for N.", "An imaginary frequency means that in r²SCAN the crystal would distort along that vibration. Moving the atoms along the vibration at 61i cm⁻¹ would lower the space group to I4cm.", "The remaining notes are on the crystal's structure and ground state.", "At its size, the gap in r²SCAN is typically 20 to 40% too narrow, by our tests, and can be under half the real one."]}, "run_times": {"this_property": ["r²SCAN DFPT Γ-point phonons, permittivity and Born charges with their ground state (18 atoms, 144 k-points, further k-points of its own for the field's response): 3.1 min on 16 vCPUs (Intel Xeon)."]}}